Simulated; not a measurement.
{"formula": "MgGa2TeSe3", "space_group": "P1", "property": "surface energy and band edges", "of": {"face": "(1 0 -1)", "terminations": ["Se, with Ga at 0.56 Å, Se at 1.11 Å and Ga at 1.85 Å beneath it as cut", "Se, with Mg at 0.61 Å beneath it as cut"]}, "method": {"name": "r²SCAN+rVV10 on a slab", "program": "dft"}, "notes": ["The cut breaks 2.7 Ga–Se (2.42 Å) and 2.7 Mg–Se (2.58 Å) bonds per nm², for the two new faces together.", "The slab's two sides differ, so its energy and stress are their means, and any pair of numbers is in the order of the terminations.", "The slab is bare and stoichiometric. A learned potential (PET-OMat) chose its cut.", "The values leave out spin–orbit coupling.", "The remaining notes are on the crystal's structure and ground state.", "The gap in r²SCAN+rVV10 is typically 20 to 30% too narrow, by our tests.", "With spin–orbit coupling a gap in r²SCAN+rVV10 is usually too narrow, so it needn't be nearer the real one than the gap without."], "caution": "Some of these results are doubtful; see the notes after them.", "structure": {"cell": {"a": 5.793, "b": 5.902, "c": 6.788, "alpha": 114.2, "beta": 114.46, "gamma": 91.08}, "sites": [["Mg", "1a", 0, 0, 0], ["Ga", "1a", 0.2162, 0.741, 0.4792], ["Ga", "1a", 0.4719, 0.5121, 0.9875], ["Te", "1a", 0.5948, 0.1405, 0.7038], ["Se", "1a", 0.0963, 0.6036, 0.7213], ["Se", "1a", 0.3761, 0.402, 0.2564], ["Se", "1a", 0.8447, 0.8723, 0.2533]], "relaxed_in": "r²SCAN+rVV10", "starting_structure": "a calculated one from the Open Quantum Materials Database", "slab": {"atoms": 28, "thickness_A": 20.4, "surface_cell": {"a": 5.9, "b": 6.86, "gamma": 114.9}}}, "values": {"mean_surface_energy_J_per_m2": null, "ionisation_energy_eV": null, "electron_affinity_eV": null}, "ground_state": {"method": "r²SCAN+rVV10", "program": "dft", "energy_above_hull_meV_per_atom": 23, "magnetic_order": "none"}, "notes_on_the_results": {"notes": ["As cut, the slab has an electric field inside, from a polar cut or from charge that passes between its sides, and it wasn't relaxed. Another termination of this face needn't have one. Such a field tilts a slab's levels, and makes its energy depend on its thickness. So its figures are unreliable, and none is given as a value."], "on_the_method": {"known_error": "None applies, since it gives no value."}}, "run_times": {"this_property": ["The learned potential PET-OMat, first guess at the structure, which DFT may not use (7 atoms): 9 s on 4 vCPUs (AMD EPYC).", "The learned potential PET-OMat, screening and relaxations of candidate slabs, 6 runs (at most 128 atoms): from 42 s (1 face) to 2.6 min (12 faces) on 16 vCPUs, summing to 8.6 min.", "r²SCAN+rVV10 single point, 40 runs: from 8 s (14 atoms, 40 k-points) to 6.3 min (56 atoms, 50 k-points, cell with vacuum) on 16 vCPUs, summing to 63 min.", "r²SCAN+rVV10 single point, 5 runs (7 atoms): from 15 s to 16 s (both of those: 60 k-points) on 4 vCPUs (Intel Xeon), summing to 76 s.", "r²SCAN+rVV10 relaxation in a fixed cell, 5 runs (cell with vacuum): from 37 s (42 atoms, 6 k-points, 8 steps) to 17 min (56 atoms, 28 k-points, 20 steps) on 16 vCPUs, summing to 28 min.", "r²SCAN+rVV10 single point with band energies (56 atoms, 15 k-points, bands at 22 k-points, cell with vacuum): 3.1 min on 16 vCPUs (Intel Xeon).", "r²SCAN+rVV10 single point with band energies, 2 runs (7 atoms, bands at 1 k-point): 11 s (45 k-points) and 18 s (4×4×4 k-mesh) on 4 vCPUs (Intel Xeon).", "HSE06 single point with band energies (7 atoms, 4×4×4 k-mesh, bands at 1 k-point): 34 s on 16 vCPUs (AMD EPYC).", "HSE06 single point, 2 runs (42 atoms, cell with vacuum): 93 s (6 k-points) and 12 min (8 k-points) on 16 vCPUs.", "Together these used 31 vCPU-hours.", "These runs were for 12 cuts of its faces together."]}}